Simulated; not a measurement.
{"formula": "MgCuAl2", "space_group": "Cmcm", "property": "Seebeck coefficient against doping and temperature", "of": {"carriers": "electrons"}, "method": {"name": "Boltzmann equation at a constant relaxation time, on HSE06's bands with spin–orbit coupling, as our own script fitted them to its levels and r²SCAN's", "program": "The DFT code and BoltzTraP2 26.3.1", "known_error": "In our tests on five undoped semimetals at 300 K, it had the wrong sign in two, and missed the measured coefficients by 8 to 79 μV/K, while it gave another, Fe₂VAl, a false gap of about 1 eV. In later tests with the DFT code on ScAs and WSi₂, whose bands overlap by over 1 eV, it had the right signs, and missed their small coefficients by up to 7 μV/K. Our only test on a doped crystal whose bands overlap by over 0.1 eV in r²SCAN was Cu₃SbSe₄, which is really a semiconductor, and there it missed measured coefficients by up to 370 μV/K."}, "notes": ["Each mass is that of one parabolic band with as many electrons and the same conductivity or Seebeck coefficient. Those are of the electrons alone, and count the undoped crystal's own among them. The Seebeck mass is null where no such band was found.", "The values without an axis are for grains of all orientations side by side.", "While one sign of carrier conducts, the coefficient depends on how the relaxation time changes with energy, and not on its length. The second set of values has scattering in proportion to the density of states, which in doped crystals missed measurements by more, nearly always falling short, and sometimes had the wrong sign. Among undoped semimetals it had the measured sign in CoSi, NbP, NbAs, TaAs and ScAs, but on r²SCAN's bands not in Fe₂VAl.", "Doping only moves the Fermi level in the static crystal's bands, which is crude at 10²¹ per cm³. Phonon drag and polarons are left out, and whether the crystal can be so doped or so heated isn't calculated."], "caution": "Some of these results are doubtful; see the notes after them.", "values": {"seebeck_coefficient_microvolt_per_K": null}, "structure": {"cell": {"a": 3.989, "b": 9.224, "c": 7.052}, "sites": [["Mg", "4c", 0, 0.0653, 0.25], ["Cu", "4c", 0, 0.7807, 0.25], ["Al", "8f", 0, 0.3548, 0.0554]], "relaxed_in": "r²SCAN", "starting_structure": "a measured one from the Crystallography Open Database"}, "ground_state": {"method": "r²SCAN", "program": "dft", "energy_above_hull_meV_per_atom": 0, "magnetic_order": "none"}, "notes_on_the_results": {"notes": ["The fit to HSE06's levels misses by more than our check allows. The interpolation misses further points by about 34 meV, which is more than our check allows. So the figures are only a guide, and aren't counted as this crystal's values.", "The bands are r²SCAN's, corrected by a fit to HSE06's own levels at 93 k-points. Near the edges the fit misses a point that is left out of it by about 43 meV, on average.", "The bands have an overlap of 3.49 eV, against an overlap of 3.21 eV in r²SCAN with spin–orbit coupling. A narrow gap or an overlap can change much with the method, and these results with it.", "Within 0.3 eV of their bottom, the conduction bands have minima at a point near k = (0.27, 0, 0.5) (2 valleys) and at a point near k = (0.34, 0.01, 0) (2 valleys, 0.25 eV higher). Here k is in the reciprocal axes of the conventional cell. Valleys with a barrier of under 15 meV between them count as one.", "BoltzTraP2 interpolated the bands from 836 k-points that symmetry leaves distinct, and misses further points in and around the overlap by about 34 meV.", "If the real crystal has a gap, even HSE06 may leave it too narrow or closed, since the structure was relaxed without one, which can move the bonds that set it.", "The undoped crystal's own electrons and holes change the coefficient by 10 μV/K or more up to 10²¹ per cm³ at 300 K, up to 10²¹ at 600 K and up to 10²¹ at 900 K, and the second set's often at heavier doping and lower temperature too. Those values, of which some even have their sign reversed, hang on the overlap, and on giving electrons and holes the same relaxation time.", "The undoped values hang on the overlap, and the coefficient above all on the assumption that electrons and holes have the same relaxation time. At 300, 600 and 900 K the two sets disagree even in its sign, so the bands alone don't settle it.", "No doping that was calculated gives the coefficient the carriers' own sign, so they have no power factor."]}, "run_times": {"this_property": ["r²SCAN+SOC single point with band energies, 11 runs (8 atoms, 480 k-points): from 11 s (bands at 16 k-points) to 24 s (bands at 138 k-points) on 16 vCPUs (AMD EPYC), summing to 3.4 min.", "Gaussian-process model of a hybrid's correction to the bands, 5 runs: 1 to 2 s each on 4 vCPUs (AMD EPYC), summing to 8 s.", "HSE06+SOC single point with band energies, 4 runs (8 atoms, 48 k-points, light settings): from 4.4 min (bands at 18 k-points) to 6.2 min (bands at 22 k-points) on 16 vCPUs (AMD EPYC), summing to 21 min.", "BoltzTraP2, band interpolation and Boltzmann transport (8 atoms, 13 bands, 836 irreducible k-points): 39 s on 4 vCPUs (AMD EPYC).", "BoltzTraP2, band interpolation and search for valleys (8 atoms, 13 bands, 836 irreducible k-points): 32 s on 4 vCPUs (AMD EPYC).", "Together these used 6.6 vCPU-hours."]}}